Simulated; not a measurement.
{"formula": "Cu2CdGeTe2S2", "space_group": "C2", "property": "point defect", "of": {"defect": "In on Cd's site"}, "method": {"name": "DD-RSH-CAM supercell at one k-point, with the atoms held where r²SCAN left them after a search in PBEsol, and corrected for its size", "program": "VASP 6.6.1, with our DFT code for the band gap and the permittivities, and pydefect 0.10.1 for the correction", "known_error": "Seventeen donors' levels were 0.19 eV from measured ones on average, but the six deeper than 0.1 eV were 0.4 off and the worst 1.7."}, "notes": ["Those differ slightly, which adds to the error of any difference between the runs, and can by itself fail a check.", "Only the nearest neighbours are listed, so longer bonds may be left out.", "A shallow level's depth isn't the hybrid's own, since the model takes its mass and permittivity from the study in r²SCAN.", "The remaining notes are on the crystal's structure and ground state.", "r²SCAN puts Cu's and Ag's filled d levels too high, so such a compound's gap is typically 0.6 to 1.1 eV too narrow, and can close."], "caution": "Some of these results are doubtful; see the notes after them.", "structure": {"cell": {"a": 12.505, "b": 5.831, "c": 5.839, "beta": 116.08}, "sites": [["Cu", "4c", 0.2502, 0, 0.3031], ["Cd", "2a", 0, 0.479, 0], ["Ge", "2b", 0, 0.0397, 0.5], ["Te", "4c", 0.142, 0.7794, 0.8721], ["S", "4c", 0.1306, 0.2427, 0.3984]], "relaxed_in": "r²SCAN", "starting_structure": "a calculated one from the Open Quantum Materials Database"}, "values": {"host_band_gap_eV": 1.35, "stable_charges": [1, 0], "transition_levels": [{"charges": "+1/0", "above_valence_band_eV": 1.35, "below_conduction_band_eV": 0.0, "kind": "shallow donor"}]}, "ground_state": {"method": "r²SCAN", "program": "our DFT code", "energy_above_hull_meV_per_atom": 41, "magnetic_order": "none"}, "notes_on_the_results": {"notes": ["Charges from +1 to −1 were calculated, in a supercell of 48 atoms whose images lie 10.8 Å apart. There, at one mean-value k-point, away from Γ, VASP relaxed eleven defect structures with PBEsol, and then, with r²SCAN, the best at each charge that the defect held. A relaxation stops, often at its first step in the second functional, once it is predicted to gain under 4 meV more in the first or 8 meV in the second, and that gain is counted. One that runs out of steps may have up to 50 meV left. The size correction (after Kumagai and Oba) uses a static permittivity of 12.1 to 13.6 by axis, from our DFT code's perturbation theory with r²SCAN. That functional gives this crystal a direct gap of only 0.41 eV, so the permittivity is a rough one, from a coarse k-mesh that avoids the points of high symmetry.", "VASP then ran DD-RSH-CAM on three of the defect's structures and on the perfect cell, with the atoms held. Those are the states that were stable in r²SCAN or might become so, and the hybrid hasn't tested any other charge. The valence-band top is the perfect cell's highest level, moved by r²SCAN's step from its k-point to the true top, and the gap of 1.3 eV is DD-RSH-CAM's by our DFT code. These values leave out spin–orbit coupling, which narrows the ground state's gap by 0.05 eV. DD-RSH-CAM's share of exact exchange falls from 100% at short range to 9% at long range, which is the inverse of the crystal's electronic permittivity, and is half way between at 0.4 Å. In our tests DD-RSH-CAM gives Cu₂O its measured gap, but makes those of CuCl, CuBr and CuI 0.5 to 0.8 eV too wide.", "As the Fermi level rises through the gap, the defect's charge goes from +1 to 0. (+1/0) is shallow: no deeper state of its electron was found, and a hydrogen-like model with a calculated band mass of 0.12 free-electron masses binds it by under 0.01 eV. No negative state was found to be stable in the gap (though the crossing (+1/−1) lies only 0.11 eV inside the conduction band).", "Counting from the valence-band top, the study from r²SCAN's energies, in HSE06's gap of 1.0 eV, has (+1/0) shallow, under 0.01 eV from the conduction-band bottom by a hydrogen-like model.", "At a charge of +1, it has 2 S at 2.55 Å and 2 Te at 2.82 Å, where Cd had 2 S at 2.58 Å and 2 Te at 2.82 Å."]}, "run_times": {"this_property": ["Our DFT code, r²SCAN DFPT permittivity and Born charges with their ground state (8 atoms, 200 k-points, further k-points of its own for the field's response): 2.2 min on 16 vCPUs (AMD EPYC).", "Our DFT code, RPA@r²SCAN dielectric matrix at one q-point with its ground state (8 atoms, 4 k-points, 798 empty bands, 150 eV screening cutoff): 16 s on 16 vCPUs (AMD EPYC).", "Our DFT code, DD-RSH-CAM single point (8 atoms, 75 k-points): 98 s on 16 vCPUs (AMD EPYC).", "Our DFT code, DD-RSH-CAM's screened stand-in single point with band energies (8 atoms, 75 k-points, bands at 1 k-point): 2.1 min on 16 vCPUs (AMD EPYC).", "Our DFT code, r²SCAN single point (8 atoms, 48 k-points): 9 s on 4 vCPUs (AMD EPYC).", "Our DFT code, HSE06 single point with band energies (8 atoms, 75 k-points, bands at 1 k-point): 76 s on 16 vCPUs (AMD EPYC).", "Our DFT code, r²SCAN single point with band energies (8 atoms, 5×5×5 k-mesh, bands at 4 k-points): 16 s on 4 vCPUs (AMD EPYC).", "Our DFT code, r²SCAN DFPT permittivity and Born charges with their ground state (8 atoms, 48 k-points): 2.9 min on 16 vCPUs (AMD EPYC).", "Our DFT code, r²SCAN DFPT Γ-point phonons with their ground state (8 atoms, 48 k-points): 14 min on 16 vCPUs (AMD EPYC).", "pydefect, finite-size charge corrections, 12 runs: 2 to 3 s each on 4 vCPUs (AMD EPYC), summing to 32 s.", "Its runs, timed or not, include those on the perfect crystal, and the semilocal search for the defect's structures."]}}